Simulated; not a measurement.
{"formula": "Ca2PtGe", "space_group": "Amm2", "property": "relaxed structure and formation energy", "method": {"name": "r²SCAN", "program": "our DFT code", "known_error": "On alloys and other crystals with few anions or none in our tests, it missed measured formation enthalpies by 0.05 eV per atom and volumes by 1.5% on average. Its competing phases and elements may have used any of our builds. Put on one zero, their energies agreed within 0.13 meV per atom in nine of ten, but about one magnetic run in fifty ended in another state."}, "notes": ["A learned potential took the relaxation's first steps, and DFT finished it. No distortion of lower symmetry was looked for, except any that an order of spins or orbitals brings, so the crystal may be unstable against one.", "The values with spin–orbit coupling rest on a further run, with no atom moved. All the others leave it out. In our tests on six compounds, our DFT code and VASP differed by 0.01 eV per atom on average in the coupling's effect on the formation energy.", "The hull is built from a list of measured and predicted phases of these elements, in the same method. Most of those were relaxed by a learned potential and then loosely by DFT, which in a few left the potential's cell as it was.", "In our tests the cohesive energies of 22 transition metals missed by 0.4 eV per atom on average, and a compound carries its elements' errors in proportion.", "The states at the Fermi level are averaged over about 0.1 eV.", "A label such as Ca1 counts that element's sites, in the structure's order.", "The formation energy is relative to fcc Ca, fcc Pt and diamond Ge.", "Our list of phases has no other structure of this formula, so none was compared."], "structure": {"cell": {"a": 4.443, "b": 4.491, "c": 9.979}, "sites": [["Ca", "2a", 0, 0, 0], ["Ca", "2b", 0.5, 0, 0.2902], ["Pt", "2a", 0, 0, 0.7007], ["Ge", "2b", 0.5, 0, 0.5955]], "relaxed_in": "r²SCAN", "before_relaxation": {"source": "a calculated one from the Alexandria database", "space_group": "Amm2", "cell": {"a": 4.377, "b": 4.51, "c": 10.214}, "sites": [["Ca", "2a", 0, 0, 0], ["Ca", "2b", 0.5, 0, 0.2884], ["Pt", "2a", 0, 0, 0.7048], ["Ge", "2b", 0.5, 0, 0.5902]]}}, "values": {"formation_energy_eV_per_atom": -0.859, "energy_above_hull_meV_per_atom": 70, "cohesive_energy_eV_per_atom": 4.29, "band_gap_eV": 0.0, "states_at_fermi_level_per_eV_per_atom": 0.54, "unenhanced_sommerfeld_coefficient_mJ_per_K2_per_mol_of_atoms": 1.27, "density_g_per_cm3": 5.8, "volume_Å3_per_atom": 24.89, "magnetic_order": "none", "formation_energy_with_spin_orbit_eV_per_atom": -0.841, "band_gap_with_spin_orbit_eV": 0.0, "states_at_fermi_level_with_spin_orbit_per_eV_per_atom": 0.53, "dimensions_of_bonding": 3, "is_polar": true, "nearest_neighbours_Å": {"Pt–Ge": 2.46, "Ca–Ge": 2.97, "Ca–Pt": 2.99}, "neighbours": {"Ca1": "3 Pt (1 at 2.99 and 2 at 3.01 Å), 4 Ge at 3.30 Å and 6 Ca (2 at 3.65 and 4 at 3.79 Å)", "Ca2": "3 Ge (2 at 2.97 and 1 at 3.05 Å), 4 Pt at 3.28 Å and 6 Ca (2 at 3.65 and 4 at 3.79 Å)", "Pt": "2 Ge at 2.46 Å (129° apart) and 7 Ca (1 at 2.99, 2 at 3.01 and 4 at 3.28 Å)", "Ge": "2 Pt at 2.46 Å (129° apart) and 7 Ca (2 at 2.97, 1 at 3.05 and 4 at 3.30 Å)"}, "lowest_mixture_of_other_formulas": [{"formula": "Ca3Pt2Ge2", "space_group": "Pbcm", "share_of_atoms": 0.467, "formation_energy_eV_per_atom": -0.984, "structure_is_from": "Alexandria"}, {"formula": "Ca10Pt7Ge3", "space_group": "P6_3/mcm", "share_of_atoms": 0.333, "formation_energy_eV_per_atom": -0.977}, {"formula": "Ca2Ge", "space_group": "Pnma", "share_of_atoms": 0.2, "formation_energy_eV_per_atom": -0.723, "structure_is_from": "the Materials Project"}], "energy_above_that_mixture_meV_per_atom": 70}, "notes_on_the_results": {"notes": ["No moments survive from a start with parallel spins."]}, "run_times": {"relaxation_and_ground_state": ["The learned potential PET-MAD, first guess at the structure, which DFT may not use (4 atoms): 12 s on 4 vCPUs (AMD EPYC).", "Our DFT code, r²SCAN single point, 3 runs (4 atoms): from 6 s (320 k-points, light settings) to 10 s (320 k-points, spin-polarised, light settings) on 4 vCPUs (Intel Xeon), summing to 24 s.", "Our DFT code, r²SCAN relaxation (4 atoms, 420 k-points, 7 steps): 15 s on 4 vCPUs (Intel Xeon).", "Our DFT code, r²SCAN relaxation (4 atoms, 2,200 k-points, 7 steps): 21 s on 16 vCPUs (AMD EPYC).", "Our DFT code, r²SCAN single point with band energies (4 atoms, 504 k-points, bands at 347 k-points): 16 s on 4 vCPUs (Intel Xeon).", "Our DFT code, r²SCAN single point with density of states (4 atoms, 1,755 k-points): 12 s on 16 vCPUs (AMD EPYC).", "Our DFT code, r²SCAN+SOC single point with density of states (4 atoms, 1,755 k-points): 65 s on 16 vCPUs (Intel Xeon).", "Together these used 31 vCPU-minutes."]}}